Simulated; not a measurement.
{"material": "amorphous Ti₅₀Zr₃₆Si₁₄ oxide", "nominal_atomic_percent": {"O": 66.67, "Si": 4.67, "Ti": 16.67, "Zr": 12.0}, "how_its_cells_were_made": "The learned potential PET-MAD-S 1.6 cooled 6 melts of about 100 atoms (starting temperature 3500 to 4000 K) at 77 to 87 K/ps, with its pressure corrected to DFT's, to 45% of their starting temperature, and then to 300 K in a few ps. VASP, in r²SCAN+rVV10 without spin, then relaxed each glass's atoms and volume at 0 K. Springs kept the hot anions from pairing. So fast a quench leaves more disorder than a real glass has, and the composition may really crystallise or unmix.", "cells": 6, "density": {"method": "The volume that VASP's r²SCAN+rVV10 gave after the learned potential's quench.", "known_error": "It was 4% from the measured density (root mean square) in 45 oxide glasses and dense films.", "g_per_cm3": 4.28}, "thermal_conductivity": {"method": "Calculated by the harmonic theory of Allen and Feldman, in r²SCAN+rVV10 without spin, by our plane-wave PAW DFT code. That relaxed each cell's atoms again at its volume, to 0.003 eV/Å, and found its force constants by perturbation theory, at 500 eV and Γ. They were interpolated to 4×4×4 wavevectors, with the long-ranged forces of the Born charges. A mode's diffusivity sums its couplings to the others by the heat flux, and we gave that sum's delta function a Gaussian's standard deviation of 1.2 meV, which is four spacings of the lower half of the modes. The modes have Bose–Einstein statistics, and the structure is frozen at every temperature. Anharmonicity, the long free paths of sound waves, any electrons' heat and a film's interfaces are left out.", "known_error": "It usually reads low, and it failed its check on films. For about 55 bulk oxide glasses at room temperature, it gave a median 0.8 of the measured value, and 0.65 to 1.1 for eight in ten. About a quarter of those were measured as diffusivities, which we multiplied by our own heat capacities. For 19 oxide and nitride films the median was 0.8 too, but that range was 0.5 to 1.6, and it predicted the changes between one laboratory's films no better than assuming none. In–Zn and In–Ga–Zn oxides read 0.45 to 0.75, and no oxide of Hf or Zr could be checked. Other temperatures are nearly unchecked, and the cold values can be much lower still, as Si₃N₄'s was at 100 K.", "numerical_tests": "In tests on three to fourteen oxide cells each, other k-points, a higher cutoff or HSE06 moved the value at 300 K by under 2%. Twice the atoms moved Al₂O₃'s by 2%, and SiO₂'s by −1 ± 8%. VASP's force constants, with our own sum, agreed within 3% in two cells.", "at_300_k_w_per_m_k": 1.04, "its_standard_error_over_the_cells": 0.007, "by_cell_at_300_k_w_per_m_k": {"1": 1.02, "2": 1.03, "3": 1.02, "4": 1.04, "5": 1.04, "6": 1.07}, "thermal_diffusivity_at_300_k_mm2_per_s": 0.419, "by_temperature_w_per_m_k": {"100 K": 0.473, "150 K": 0.686, "200 K": 0.842, "250 K": 0.955, "300 K": 1.04, "400 K": 1.14, "500 K": 1.2, "600 K": 1.24}}, "minimum_thermal_conductivity": {"method": "Cahill and Pohl's formula, for comparison, with the speeds of sound from Voigt's averages of VASP's r²SCAN+rVV10 elastic constants. For those a learned potential proposed how the ions follow a strain.", "known_error": "For about 75 oxides and nitrides, the value at 300 K was a median 1.0 times the measured one, and 0.7 to 1.6 for eight in ten. Such cells' Young's moduli average about a fifth under the measured ones, so the speeds are probably a tenth low.", "longitudinal_and_transverse_speeds_km_per_s": [6.19, 3.25], "at_300_k_w_per_m_k": 1.1, "at_high_temperature_w_per_m_k": 1.3}, "thermodynamics": {"method": "Our harmonic sums over the same r²SCAN+rVV10 modes of our DFT code, at constant volume.", "known_error": "They weren't checked against measurements. They leave out anharmonicity, expansion, the glass transition and the configurational entropy.", "heat_capacity_j_per_g_k": {"100 K": 0.212, "150 K": 0.341, "200 K": 0.443, "250 K": 0.521, "300 K": 0.579, "400 K": 0.657, "500 K": 0.702, "600 K": 0.73}, "vibrational_entropy_at_300_k_j_per_k_and_mole_of_atoms": 17.2, "zero_point_energy_mev_per_atom": 76.7}, "vibrations": {"method": "Our sums over the same harmonic r²SCAN+rVV10 modes and Allen–Feldman diffusivities of our DFT code, with the cells pooled. A participation ratio is 1 where all atoms share a mode's energy equally.", "known_error": "They weren't checked against measurements. In four cells of various glasses, VASP's wavenumbers agreed within about 5 cm⁻¹ (root mean square). So small a cell describes the lowest band poorly, and overstates a localised mode's participation ratio.", "columns": ["per cent of the modes", "their mean diffusivity in mm²/s", "per cent of the conductivity at 300 K", "their mean participation ratio at Γ", "per cent of the infrared intensity at Γ, by the Born charges of every cell"], "by_wavenumber_per_cm": {"0 to 100": [5.3, 0.794, 14.0, 0.31, 0.7], "100 to 200": [16.0, 0.515, 26.2, 0.38, 4.4], "200 to 300": [17.3, 0.423, 21.6, 0.45, 11.7], "300 to 400": [15.8, 0.351, 14.8, 0.45, 19.5], "400 to 500": [13.9, 0.303, 9.7, 0.39, 18.4], "500 to 600": [11.0, 0.301, 6.4, 0.34, 16.5], "600 to 700": [6.9, 0.336, 3.7, 0.31, 9.3], "700 to 800": [5.0, 0.352, 2.2, 0.24, 6.5], "800 to 900": [3.9, 0.255, 1.0, 0.14, 5.2], "900 to 1000": [3.1, 0.16, 0.4, 0.08, 4.5], "1000 to 1100": [1.5, 0.155, 0.1, 0.04, 2.9], "1100 to 1200": [0.2, 0.086, 0.0, 0.02, 0.3]}}, "dielectric_response": {"method": "Perturbation theory in r²SCAN+rVV10 by our DFT code, on a shifted 2×2×2 mesh, with the ions' part from the harmonic modes at Γ. One soft mode can dominate that part in a cell, so these are medians over every cell.", "known_error": "These weren't themselves checked against measurements. In 356 oxide cells both constants were a median 2% above those of a method in VASP, whose static constant erred by about 25% against measured oxides. That one was 1.6 to 1.8 times too high for five of nine films with much La or Zr, and only 0.4 to 0.6 of the four highest measured constants, those of Nb₂O₅, SrTa₂O₆, LaLuO₃ and a bismuth borate.", "electronic_dielectric_constant": 4.66, "static_dielectric_constant": 21.3, "mean_born_charges_e": {"O": -2.47, "Si": 3.89, "Ti": 4.94, "Zr": 5.37}}, "run_times": ["r²SCAN+rVV10 relaxation, perturbation theory with a field and Allen–Feldman sums in our DFT code, 6 runs (99 to 102 atoms): 480 to 625 s each on 16 vCPUs (AMD EPYC)."]}